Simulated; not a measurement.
{"series": "Pd in the voids of amorphous Ta–Si–N with about 2.5 to 3 Ta to each Si", "what_changes": "the share of N", "about": "These values are gathered from the members' own records, and the series may have further members that aren't given here. A pair of members is compared in the methods that have both. The methods disagree on it if two put it in opposite orders, each by more than any stated margin, and it's otherwise too close to tell if one is within that margin. Signs are counted likewise. A percentage is null where the mean size is within the margin. Agreement between methods doesn't show that they're right.", "quantities": [{"quantity": "the mean solution energy of an extra atom that was put into a void, against its element, in eV", "methods_and_checks": ["Plane-wave PAW DFT, on paths that a learned potential proposed, in cells of 100 to 120 atoms that learned potentials quenched. The other methods are single points on them, and PBEsol's and RPBE's are scaled to their own volumes. This missed its check. It rests on three loose measurements of Cu's activation energy, with a mark of 25% on average. The last probably includes the energy of solution, and our mean top over the element is 58% under it. We found no value that we could use for amorphous Ta–N, Ta–Si–N, Ti–Si–N, W–N or a carbide. In 32 scored cases in metallic glasses the same barrier was on average 53% off, and too low in all. So these single hops' barriers and rates shouldn't be taken for those of long-range diffusion. No solution energy was checked. Sites differ, so in nitrides and carbides a case's mean solution energy has a standard error of about 0.24 eV (34% of its typical size), and its mean barrier one of 0.23 eV (18%). In other hosts those are 0.16 eV (26%) and 0.18 eV (16%)."], "members": [{"member": "amorphous Ta₇₅Si₂₅", "note": "In 1 of 6 places it took a host atom's site.", "r²SCAN": 0.59, "PBEsol": 0.44, "RPBE": 0.52}, {"member": "amorphous Ta₅₀Si₂₀N₃₀", "note": "In 3 of 6 places it took a host atom's site. Its record has doubts on 2 of 6 places.", "r²SCAN": -0.37, "PBEsol": -0.4, "RPBE": -0.33}, {"member": "amorphous Ta₃₆Si₁₄N₅₀"}]}, {"quantity": "the mean barrier of the lowest single hop that was found from where it came to rest, in eV", "methods_and_checks": ["Plane-wave PAW DFT, on paths that a learned potential proposed, in cells of 100 to 120 atoms that learned potentials quenched. The other methods are single points on them, and PBEsol's and RPBE's are scaled to their own volumes. This missed its check. It rests on three loose measurements of Cu's activation energy, with a mark of 25% on average. The last probably includes the energy of solution, and our mean top over the element is 58% under it. We found no value that we could use for amorphous Ta–N, Ta–Si–N, Ti–Si–N, W–N or a carbide. In 32 scored cases in metallic glasses the same barrier was on average 53% off, and too low in all. So these single hops' barriers and rates shouldn't be taken for those of long-range diffusion. No solution energy was checked. Sites differ, so in nitrides and carbides a case's mean solution energy has a standard error of about 0.24 eV (34% of its typical size), and its mean barrier one of 0.23 eV (18%). In other hosts those are 0.16 eV (26%) and 0.18 eV (16%)."], "members": [{"member": "amorphous Ta₇₅Si₂₅", "note": "In 1 of 6 places it took a host atom's site.", "PBEsol": 1.08, "RPBE": 1.04}, {"member": "amorphous Ta₅₀Si₂₀N₃₀", "note": "In 3 of 6 places it took a host atom's site. Its record has doubts on 2 of 6 places.", "r²SCAN": 1.43, "PBEsol": 1.38, "RPBE": 1.29}, {"member": "amorphous Ta₃₆Si₁₄N₅₀", "note": "Its record has doubts on 3 of 6 places.", "PBEsol": 1.42, "RPBE": 1.32}]}, {"quantity": "the mean energy at that hop's top, against the guest's element, in eV", "methods_and_checks": ["Plane-wave PAW DFT, on paths that a learned potential proposed, in cells of 100 to 120 atoms that learned potentials quenched. The other methods are single points on them, and PBEsol's and RPBE's are scaled to their own volumes. This missed its check. It rests on three loose measurements of Cu's activation energy, with a mark of 25% on average. The last probably includes the energy of solution, and our mean top over the element is 58% under it. We found no value that we could use for amorphous Ta–N, Ta–Si–N, Ti–Si–N, W–N or a carbide. In 32 scored cases in metallic glasses the same barrier was on average 53% off, and too low in all. So these single hops' barriers and rates shouldn't be taken for those of long-range diffusion. No solution energy was checked. Sites differ, so in nitrides and carbides a case's mean solution energy has a standard error of about 0.24 eV (34% of its typical size), and its mean barrier one of 0.23 eV (18%). In other hosts those are 0.16 eV (26%) and 0.18 eV (16%)."]}]}